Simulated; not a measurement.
{"formula": "Au5InSb2", "space_group": "P2_1/m", "property": "plasma frequency and Fermi velocity", "method": {"name": "r²SCAN", "program": "The DFT code and BoltzTraP2 26.3.1", "known_error": "In our tests on 28 metals, its plasma frequencies missed the measured ones by 13% in the median and were mostly too high, most of all in the magnets Fe and FeSn, at 1.7 and 2.6 times the measured."}, "notes": ["BoltzTraP2 interpolated the bands from 3454 irreducible k-points. The sums over the Fermi surface are at 300 K, without spin–orbit coupling. The plasma frequency is Drude's, unscreened. All electrons are taken to have one mean free path λ, which isn't calculated. Correlations that make electrons heavier are left out."], "structure": {"cell": {"a": 4.892, "b": 12.326, "c": 5.933, "beta": 98.09}, "sites": [["Au", "2e", 0.1402, 0.25, 0.4601], ["Au", "4f", 0.1887, 0.0353, 0.7189], ["Au", "4f", 0.3167, 0.64, 0.3735], ["In", "2e", 0.7383, 0.25, 0.0591], ["Sb", "4f", 0.3025, 0.073, 0.1926]], "relaxed_in": "r²SCAN", "starting_structure": "a calculated one from the Alexandria database"}, "values": {"plasma_frequency_eV": 4.31, "rms_fermi_velocity_1e5_m_per_s": 7.26, "resistivity_times_mean_free_path_1e-16_ohm_m2": 20.6, "lowest_plasma_frequency_eV": 4.04, "highest_plasma_frequency_eV": 4.8, "resistivity_times_mean_free_path_along_best_axis_1e-16_ohm_m2": 16.9, "resistivity_times_mean_free_path_along_worst_axis_1e-16_ohm_m2": 23.8}, "ground_state": {"method": "r²SCAN", "program": "dft", "energy_above_hull_meV_per_atom": 100, "magnetic_order": "none"}, "notes_on_the_results": {"notes": ["The plasma frequency is 4.80 eV at 4° from [10−1], 4.07 at 15° from [101] and 4.04 along b, with a root mean square of 4.31. On their own k-mesh, these sums have 0.30 states per eV and atom at the Fermi level.", "The resistivity times λ is 16.9 × 10⁻¹⁶ Ω m² at 5° from [10−1], 22.6 at 7° from [101] and 23.8 along b, with a harmonic mean of 20.6."]}, "run_times": {"this_property": ["r²SCAN single point with band energies, 14 runs (16 atoms, 120 k-points): from 32 s (bands at 82 k-points) to 2.0 min (bands at 644 k-points) on 16 vCPUs (Intel Xeon), summing to 20 min.", "BoltzTraP2, band interpolation and Boltzmann transport, 4 runs (16 atoms, 8 bands): from 6 s (82 irreducible k-points) to 17 s (1,288 irreducible k-points) on 4 vCPUs, summing to 38 s.", "BoltzTraP2, band interpolation and Boltzmann transport (16 atoms, 8 bands, 3,454 irreducible k-points): 43 s on 32 vCPUs (AMD EPYC).", "Together these used 5.6 vCPU-hours."]}}